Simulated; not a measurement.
{"material": "amorphous TiZrO₄ on InAlAs₂", "family": "amorphous insulators on silicon, germanium and other cubic channels", "design": {"channel": "InAlAs2", "host": "Ti", "guest": "Zr", "share": 0.5, "nitrogen": 0}, "what": "one periodic stack of amorphous TiZrO₄ and InAlAs₂(001), with two interfaces", "formula": "Al24In24Ti23Zr23As40O104", "method": "A stack is periodic, with two abrupt interfaces on InAlAs₂(001), and has no native oxide, interlayer, hydrogen or fixed charge. Both of the channel's faces end in Al and In. The insulator has just enough extra anions to take the electrons of the faces' cut bonds. The channel is an unstrained, ordered cell of eight atoms, and not a random alloy. The insulator was melted and quenched between the faces by the learned potential PET-MAD, with every mass set to 25 u, under restraints that keep the channel whole, its back bonds free of anions, the anions apart and the film unpolarised. Then r²SCAN relaxed it for up to about eight steps at one k-point, with the channel's inner planes held, and lined up the two sides by the potentials at their atoms. The insulator's edges are medians over 6 cells of the glass alone, which PET-MAD quenched and r²SCAN relaxed. They are from PBE0 with 1/ε∞ of exact exchange, in one snapshot of PET-MAD's zero-point and 300 K vibrations. The channel's edges are HSE06's at r²SCAN's lattice, with the valence edge raised as spin–orbit coupling raises r²SCAN's. The code is our DFT code, but for the channel's lattice and spin–orbit shift and the glass's ε∞, which are VASP's.", "check_against_measurements": {"summary": "This method failed its check, against internal photoemission from one group on 12 channels and photoemission from seven groups on silicon. Between channels, a change in the insulator's conduction edge over the channel's valence edge was 0.68 eV off (root mean square), where 0.5 was allowed and predicting no change gives 0.70. A change of insulator was 0.69 eV off for electrons, against 0.64, and 0.87 for holes, against 0.92. Without silica, both were about twice as far off as predicting no change. Against internal photoemission, the conduction edges of insulators other than silica lay 0.5 eV too low on silicon, on average, and 0.5 eV too high on germanium. Barriers for holes were 0.7 eV too high on average, and Al₂O₃'s and HfO₂'s on silicon 0.9 to 2.3 eV too high. Nine of the alloy channels weren't compared, SiGe among them. The channel's gap, which the barrier for electrons subtracts, is unchecked, as are the density, the permittivity and the bonds.", "properties": {}}, "caveats": ["The potential feels no long-range field, and it sets where the ions near the interface end up, and so the interface's dipole. Melting eight pairs again in r²SCAN moved their mean barriers by up to 0.7 eV, and the standard errors leave that out.", "A stack has a gap if r²SCAN gives it over 0.3 eV at its one k-point. The others are averaged in, and the mean is unsound if they are the majority.", "By our own rule, a cell is partly crystallised if its cations' strongest Bragg peak is over half a perfect crystal's. Glassy ones have 0.15 to 0.4 of it, and some lie between.", "The hybrid's gaps of these glasses can miss those of real films by about 2 eV either way. Silica's is 9.9 eV against a measured 8.9 (Afanas'ev and Stesmans, 2000)."], "this_stack": {"electron_barrier_ev": 0.537, "hole_barrier_ev": 3.139, "r2scan_gap_at_one_k_point_ev": 1.184}, "mean_of_all_stacks": {"electron_barrier_ev": 0.778, "hole_barrier_ev": 2.897, "percent_with_a_gap": 100.0}, "partly_crystallised": false, "strongest_bragg_peak_of_the_cations": 0.301, "mean_atom_of_the_channel_faces": {"bonds_to_insulator_anions": 2.188, "bonds_to_insulator_cations": 0.125, "bonds_along_the_face": 0.0, "share_with_under_four_bonds": 0.062}, "largest_force_left_ev_angstrom": 0.104, "quench_ps": 13.8, "structure_from_learned_potential": {"lattice_angstrom": [[11.771, 0.0, 0.0], [0.0, 11.771, 0.0], [0.0, 0.0, 31.998]], "sites_fractional": [["Al", 0.0126, 0.9833, 0.48], ["In", 0.1917, 0.2312, 0.4653], ["Al", 0.9718, 0.5188, 0.4604], ["In", 0.2936, 0.7837, 0.4571], ["Al", 0.5153, 0.0076, 0.4546], ["In", 0.757, 0.2357, 0.4435], ["Al", 0.5537, 0.521, 0.4814], ["In", 0.7446, 0.7499, 0.4686], ["As", 0.0956, 0.3836, 0.4162], ["As", 0.3724, 0.1336, 0.4187], ["As", 0.1188, 0.8844, 0.4188], ["As", 0.4049, 0.6264, 0.4159], ["As", 0.6075, 0.3833, 0.417], ["As", 0.9079, 0.1113, 0.4105], ["As", 0.6248, 0.8753, 0.4108], ["As", 0.8785, 0.6455, 0.4119], ["Al", 0.0004, 0.2526, 0.3668], ["In", 0.2519, 0.0039, 0.3688], ["Al", 0.0067, 0.7583, 0.3687], ["In", 0.2534, 0.5064, 0.3723], ["Al", 0.4939, 0.2535, 0.3703], ["In", 0.7557, 0.0034, 0.3665], ["Al", 0.5024, 0.7515, 0.3675], ["In", 0.7496, 0.5024, 0.3689], ["As", 0.1142, 0.125, 0.3219], ["As", 0.3858, 0.375, 0.3219], ["As", 0.1142, 0.625, 0.3219], ["As", 0.3858, 0.875, 0.3219], ["As", 0.6142, 0.125, 0.3219], ["As", 0.8858, 0.375, 0.3219], ["As", 0.6142, 0.625, 0.3219], ["As", 0.8858, 0.875, 0.3219], ["Al", 0.0, 0.0, 0.2759], ["In", 0.25, 0.25, 0.2759], ["Al", 0.0, 0.5, 0.2759], ["In", 0.25, 0.75, 0.2759], ["Al", 0.5, 0.0, 0.2759], ["In", 0.75, 0.25, 0.2759], ["Al", 0.5, 0.5, 0.2759], ["In", 0.75, 0.75, 0.2759], ["As", 0.1142, 0.375, 0.2299], ["As", 0.3858, 0.125, 0.2299], ["As", 0.1142, 0.875, 0.2299], ["As", 0.3858, 0.625, 0.2299], ["As", 0.6142, 0.375, 0.2299], ["As", 0.8858, 0.125, 0.2299], ["As", 0.6142, 0.875, 0.2299], ["As", 0.8858, 0.625, 0.2299], ["Al", 0.0, 0.25, 0.1839], ["In", 0.25, 0.0, 0.1839], ["Al", 0.0, 0.75, 0.1839], ["In", 0.25, 0.5, 0.1839], ["Al", 0.5, 0.25, 0.1839], ["In", 0.75, 0.0, 0.1839], ["Al", 0.5, 0.75, 0.1839], ["In", 0.75, 0.5, 0.1839], ["As", 0.1142, 0.125, 0.1379], ["As", 0.3858, 0.375, 0.1379], ["As", 0.1142, 0.625, 0.1379], ["As", 0.3858, 0.875, 0.1379], ["As", 0.6142, 0.125, 0.1379], ["As", 0.8858, 0.375, 0.1379], ["As", 0.6142, 0.625, 0.1379], ["As", 0.8858, 0.875, 0.1379], ["Al", 0.9954, 0.0023, 0.0926], ["In", 0.2414, 0.2592, 0.0915], ["Al", 0.9955, 0.5, 0.0901], ["In", 0.2477, 0.7535, 0.0938], ["Al", 0.5012, 0.9993, 0.0929], ["In", 0.7516, 0.2571, 0.0888], ["Al", 0.5053, 0.4966, 0.0924], ["In", 0.746, 0.755, 0.0887], ["As", 0.0995, 0.3667, 0.0399], ["As", 0.3869, 0.131, 0.0528], ["As", 0.1105, 0.8789, 0.0498], ["As", 0.3851, 0.6273, 0.049], ["As", 0.6102, 0.3772, 0.0447], ["As", 0.9006, 0.1291, 0.0405], ["As", 0.5995, 0.8774, 0.0407], ["As", 0.8915, 0.6324, 0.0447], ["Al", 0.0344, 0.2133, 0.984], ["In", 0.2485, 0.0104, 0.0096], ["Al", 0.0306, 0.7395, 0.0004], ["In", 0.2306, 0.519, 0.0084], ["Al", 0.4892, 0.2268, 0.9961], ["In", 0.7349, 0.0288, 0.0033], ["Al", 0.4324, 0.7729, 0.9976], ["In", 0.7287, 0.5278, 0.0035], ["O", 0.6225, 0.2954, 0.727], ["O", 0.0442, 0.0714, 0.5809], ["Zr", 0.1822, 0.201, 0.8224], ["O", 0.4426, 0.412, 0.8271], ["Ti", 0.5588, 0.7294, 0.6206], ["O", 0.7613, 0.8581, 0.7228], ["O", 0.2758, 0.5016, 0.5667], ["O", 0.9984, 0.8301, 0.9592], ["O", 0.6027, 0.0957, 0.6347], ["O", 0.6327, 0.4228, 0.5131], ["O", 0.9939, 0.6803, 0.8917], ["O", 0.1242, 0.6584, 0.5719], ["Ti", 0.8272, 0.9926, 0.7135], ["O", 0.6781, 0.9027, 0.859], ["O", 0.4953, 0.0395, 0.7207], ["O", 0.2463, 0.5542, 0.8627], ["O", 0.1263, 0.2083, 0.8831], ["O", 0.4813, 0.4759, 0.7283], ["Zr", 0.9353, 0.9585, 0.6042], ["O", 0.3343, 0.9086, 0.7434], ["Zr", 0.2764, 0.1617, 0.9175], ["O", 0.8387, 0.242, 0.6759], ["Zr", 0.8404, 0.6381, 0.6022], ["O", 0.6573, 0.3415, 0.8443], ["O", 0.6433, 0.6837, 0.8811], ["O", 0.8908, 0.2889, 0.8617], ["Ti", 0.2995, 0.4806, 0.8191], ["Ti", 0.9725, 0.1484, 0.8861], ["O", 0.5381, 0.8273, 0.6634], ["O", 0.51, 0.9312, 0.9264], ["Zr", 0.1143, 0.7399, 0.6344], ["Zr", 0.5914, 0.4526, 0.5944], ["O", 0.3491, 0.0649, 0.6041], ["O", 0.7026, 0.7445, 0.6061], ["O", 0.5947, 0.6649, 0.4923], ["O", 0.6187, 0.1605, 0.8036], ["O", 0.6672, 0.8857, 0.5158], ["Ti", 0.8027, 0.9527, 0.886], ["O", 0.1661, 0.1477, 0.971], ["Ti", 0.7228, 0.0251, 0.5212], ["O", 0.3278, 0.1561, 0.8463], ["O", 0.7627, 0.7174, 0.8084], ["O", 0.9525, 0.7886, 0.5909], ["Ti", 0.3334, 0.0679, 0.7374], ["O", 0.4274, 0.357, 0.9805], ["Zr", 0.2427, 0.7529, 0.7477], ["O", 0.5355, 0.4836, 0.909], ["O", 0.9171, 0.8608, 0.8575], ["Ti", 0.9997, 0.3045, 0.643], ["O", 0.9772, 0.635, 0.6488], ["O", 0.4146, 0.5016, 0.4991], ["O", 0.5828, 0.8279, 0.7721], ["Ti", 0.3577, 0.3882, 0.5285], ["Ti", 0.7527, 0.7204, 0.7515], ["O", 0.2817, 0.7232, 0.6202], ["Zr", 0.8965, 0.4079, 0.9097], ["O", 0.2841, 0.5188, 0.9448], ["O", 0.6171, 0.1544, 0.9807], ["O", 0.1811, 0.7841, 0.9047], ["Ti", 0.7816, 0.2811, 0.7274], ["Zr", 0.1478, 0.5996, 0.913], ["O", 0.069, 0.1192, 0.4952], ["O", 0.3281, 0.8703, 0.9816], ["O", 0.3095, 0.5985, 0.7786], ["Zr", 0.8308, 0.6988, 0.8674], ["O", 0.9887, 0.4164, 0.6847], ["O", 0.4198, 0.1378, 0.9548], ["O", 0.1335, 0.8492, 0.7829], ["O", 0.7807, 0.2335, 0.5113], ["O", 0.8637, 0.9961, 0.6579], ["O", 0.1608, 0.7299, 0.6972], ["Ti", 0.5738, 0.1582, 0.7491], ["O", 0.8047, 0.0582, 0.5745], ["O", 0.2048, 0.3459, 0.518], ["Zr", 0.6338, 0.7876, 0.9361], ["O", 0.7277, 0.5303, 0.5705], ["Zr", 0.4998, 0.8651, 0.721], ["Zr", 0.7325, 0.209, 0.6249], ["Ti", 0.0284, 0.8382, 0.9055], ["Ti", 0.7673, 0.2314, 0.8308], ["Ti", 0.302, 0.6553, 0.5703], ["O", 0.4689, 0.3531, 0.5702], ["O", 0.098, 0.1903, 0.6531], ["O", 0.8708, 0.0156, 0.5004], ["Ti", 0.4051, 0.4256, 0.932], ["O", 0.4214, 0.1881, 0.7696], ["O", 0.4231, 0.8144, 0.8566], ["O", 0.0483, 0.8587, 0.5103], ["O", 0.6354, 0.3586, 0.6465], ["O", 0.3632, 0.3106, 0.8983], ["O", 0.409, 0.7154, 0.7251], ["O", 0.6321, 0.6313, 0.7312], ["Ti", 0.0694, 0.9892, 0.783], ["O", 0.2751, 0.0789, 0.6874], ["O", 0.7795, 0.5532, 0.6551], ["O", 0.1942, 0.0872, 0.7705], ["O", 0.8162, 0.0976, 0.8609], ["O", 0.5125, 0.8758, 0.583], ["O", 0.5536, 0.1571, 0.8843], ["O", 0.9727, 0.0089, 0.9089], ["Ti", 0.0058, 0.7231, 0.5301], ["Ti", 0.5611, 0.0766, 0.9312], ["O", 0.8018, 0.7977, 0.9176], ["Ti", 0.4751, 0.6009, 0.7572], ["O", 0.8327, 0.2537, 0.7808], ["O", 0.2046, 0.3623, 0.8068], ["O", 0.7842, 0.4374, 0.7218], ["Zr", 0.0979, 0.4641, 0.5533], ["O", 0.6895, 0.3066, 0.5752], ["O", 0.4397, 0.9024, 0.4834], ["Zr", 0.1923, 0.0653, 0.6315], ["O", 0.4276, 0.2683, 0.4993], ["O", 0.1027, 0.9155, 0.6357], ["O", 0.716, 0.9904, 0.9374], ["O", 0.8433, 0.4684, 0.4836], ["O", 0.4749, 0.6588, 0.5734], ["Zr", 0.4803, 0.2414, 0.8364], ["O", 0.8972, 0.2486, 0.6004], ["O", 0.5767, 0.0948, 0.5535], ["O", 0.8047, 0.4408, 0.9561], ["O", 0.8578, 0.717, 0.5199], ["O", 0.086, 0.3861, 0.6073], ["O", 0.9731, 0.3403, 0.5299], ["O", 0.0571, 0.5872, 0.4983], ["O", 0.5418, 0.6119, 0.8119], ["O", 0.9563, 0.2384, 0.9376], ["O", 0.6657, 0.6781, 0.9779], ["O", 0.5585, 0.5728, 0.6424], ["O", 0.1217, 0.6394, 0.9782], ["Zr", 0.9405, 0.1756, 0.5401], ["Zr", 0.3503, 0.85, 0.9128], ["O", 0.0497, 0.4653, 0.9148], ["O", 0.7977, 0.5232, 0.8704], ["O", 0.7246, 0.1033, 0.7291], ["Ti", 0.9022, 0.5425, 0.6906], ["Ti", 0.8159, 0.4201, 0.5346], ["O", 0.0393, 0.0873, 0.8272], ["Zr", 0.582, 0.2546, 0.5232], ["Zr", 0.6174, 0.5078, 0.8581], ["Ti", 0.5026, 0.031, 0.5986], ["O", 0.9572, 0.999, 0.7449], ["O", 0.9292, 0.5245, 0.5649], ["O", 0.4594, 0.7307, 0.9457], ["O", 0.8785, 0.6472, 0.7339], ["Zr", 0.6293, 0.478, 0.6938], ["O", 0.3269, 0.7459, 0.5229], ["O", 0.2764, 0.0005, 0.9069], ["Zr", 0.5722, 0.7856, 0.8326], ["Zr", 0.5041, 0.7898, 0.5267], ["O", 0.6251, 0.0997, 0.4773]]}, "structure_after_r2scan": {"lattice_angstrom": [[11.771, 0.0, 0.0], [0.0, 11.771, 0.0], [0.0, 0.0, 31.998]], "sites_fractional": [["Al", 0.0237, 0.9664, 0.4841], ["In", 0.1954, 0.2199, 0.4642], ["Al", 0.983, 0.513, 0.4569], ["In", 0.2979, 0.7749, 0.4582], ["Al", 0.5192, 0.9954, 0.4556], ["In", 0.7721, 0.2422, 0.4435], ["Al", 0.5682, 0.4993, 0.4843], ["In", 0.7442, 0.7371, 0.4622], ["As", 0.1038, 0.3758, 0.4151], ["As", 0.3761, 0.1264, 0.4201], ["As", 0.1212, 0.8753, 0.4214], ["As", 0.4061, 0.6219, 0.4155], ["As", 0.613, 0.378, 0.4185], ["As", 0.9134, 0.1102, 0.4109], ["As", 0.6267, 0.87, 0.4095], ["As", 0.8834, 0.6374, 0.4092], ["Al", 0.0003, 0.2516, 0.3661], ["In", 0.2507, 0.0011, 0.3696], ["Al", 0.0075, 0.7575, 0.3679], ["In", 0.2551, 0.5068, 0.3716], ["Al", 0.4939, 0.2506, 0.3706], ["In", 0.7577, 0.0056, 0.3669], ["Al", 0.4991, 0.749, 0.367], ["In", 0.7484, 0.4992, 0.3678], ["As", 0.1142, 0.125, 0.3219], ["As", 0.3858, 0.375, 0.3219], ["As", 0.1142, 0.625, 0.3219], ["As", 0.3858, 0.875, 0.3219], ["As", 0.6142, 0.125, 0.3219], ["As", 0.8858, 0.375, 0.3219], ["As", 0.6142, 0.625, 0.3219], ["As", 0.8858, 0.875, 0.3219], ["Al", 0.0, 0.0, 0.2759], ["In", 0.25, 0.25, 0.2759], ["Al", 0.0, 0.5, 0.2759], ["In", 0.25, 0.75, 0.2759], ["Al", 0.5, 0.0, 0.2759], ["In", 0.75, 0.25, 0.2759], ["Al", 0.5, 0.5, 0.2759], ["In", 0.75, 0.75, 0.2759], ["As", 0.1142, 0.375, 0.2299], ["As", 0.3858, 0.125, 0.2299], ["As", 0.1142, 0.875, 0.2299], ["As", 0.3858, 0.625, 0.2299], ["As", 0.6142, 0.375, 0.2299], ["As", 0.8858, 0.125, 0.2299], ["As", 0.6142, 0.875, 0.2299], ["As", 0.8858, 0.625, 0.2299], ["Al", 0.0, 0.25, 0.1839], ["In", 0.25, 0.0, 0.1839], ["Al", 0.0, 0.75, 0.1839], ["In", 0.25, 0.5, 0.1839], ["Al", 0.5, 0.25, 0.1839], ["In", 0.75, 0.0, 0.1839], ["Al", 0.5, 0.75, 0.1839], ["In", 0.75, 0.5, 0.1839], ["As", 0.1142, 0.125, 0.1379], ["As", 0.3858, 0.375, 0.1379], ["As", 0.1142, 0.625, 0.1379], ["As", 0.3858, 0.875, 0.1379], ["As", 0.6142, 0.125, 0.1379], ["As", 0.8858, 0.375, 0.1379], ["As", 0.6142, 0.625, 0.1379], ["As", 0.8858, 0.875, 0.1379], ["Al", 0.9963, 0.0003, 0.0922], ["In", 0.2433, 0.2568, 0.0917], ["Al", 0.998, 0.4965, 0.0902], ["In", 0.2477, 0.7523, 0.0945], ["Al", 0.5035, 0.9956, 0.0918], ["In", 0.7522, 0.2531, 0.09], ["Al", 0.5071, 0.4937, 0.0927], ["In", 0.7473, 0.7514, 0.0888], ["As", 0.0986, 0.3581, 0.0393], ["As", 0.385, 0.1252, 0.0523], ["As", 0.1062, 0.8708, 0.0492], ["As", 0.3835, 0.6236, 0.0501], ["As", 0.6044, 0.363, 0.0457], ["As", 0.8987, 0.1252, 0.0397], ["As", 0.6013, 0.8689, 0.0381], ["As", 0.8895, 0.6249, 0.0447], ["Al", 0.0339, 0.2006, 0.9834], ["In", 0.2456, 0.0025, 0.0105], ["Al", 0.0275, 0.7294, 0.0001], ["In", 0.2303, 0.5131, 0.01], ["Al", 0.4841, 0.2129, 0.9938], ["In", 0.7355, 0.0233, 0.0004], ["Al", 0.4245, 0.7687, 0.9989], ["In", 0.7373, 0.4999, 0.0066], ["O", 0.633, 0.262, 0.7262], ["O", 0.0488, 0.0499, 0.58], ["Zr", 0.1852, 0.1794, 0.8194], ["O", 0.4381, 0.3835, 0.8247], ["Ti", 0.5687, 0.6914, 0.6195], ["O", 0.7789, 0.8248, 0.7223], ["O", 0.2852, 0.4837, 0.566], ["O", 0.9937, 0.8188, 0.9586], ["O", 0.6125, 0.0597, 0.634], ["O", 0.6428, 0.4036, 0.519], ["O", 0.9898, 0.6634, 0.8951], ["O", 0.1379, 0.64, 0.5724], ["Ti", 0.8385, 0.9606, 0.7102], ["O", 0.6759, 0.8859, 0.8559], ["O", 0.5015, 0.0067, 0.7168], ["O", 0.244, 0.5332, 0.863], ["O", 0.1238, 0.1842, 0.8793], ["O", 0.4913, 0.4445, 0.7279], ["Zr", 0.9435, 0.9299, 0.6004], ["O", 0.3424, 0.8788, 0.7429], ["Zr", 0.2731, 0.1491, 0.9167], ["O", 0.8567, 0.2065, 0.6768], ["Zr", 0.8533, 0.6065, 0.6056], ["O", 0.6585, 0.3177, 0.8381], ["O", 0.64, 0.6601, 0.8808], ["O", 0.8885, 0.2696, 0.8609], ["Ti", 0.2959, 0.4535, 0.8202], ["Ti", 0.9727, 0.129, 0.8841], ["O", 0.5522, 0.7855, 0.6636], ["O", 0.5183, 0.9132, 0.9276], ["Zr", 0.125, 0.7151, 0.635], ["Zr", 0.6074, 0.4095, 0.5953], ["O", 0.3551, 0.0364, 0.6026], ["O", 0.7108, 0.7037, 0.6025], ["O", 0.606, 0.6449, 0.4925], ["O", 0.6292, 0.129, 0.8003], ["O", 0.6764, 0.8647, 0.5149], ["Ti", 0.7954, 0.9354, 0.8857], ["O", 0.165, 0.1347, 0.9697], ["Ti", 0.7277, 0.0029, 0.5208], ["O", 0.332, 0.1496, 0.8449], ["O", 0.7642, 0.6907, 0.8102], ["O", 0.9515, 0.7586, 0.59], ["Ti", 0.342, 0.0361, 0.7343], ["O", 0.4268, 0.3452, 0.9795], ["Zr", 0.2488, 0.7244, 0.7489], ["O", 0.5325, 0.4563, 0.9055], ["O", 0.9127, 0.8368, 0.8595], ["Ti", 0.0121, 0.2865, 0.6412], ["O", 0.9868, 0.6091, 0.6513], ["O", 0.4263, 0.4833, 0.4987], ["O", 0.5917, 0.8039, 0.7709], ["Ti", 0.3677, 0.3708, 0.5281], ["Ti", 0.7607, 0.6903, 0.7532], ["O", 0.2922, 0.7019, 0.622], ["Zr", 0.8983, 0.3867, 0.9106], ["O", 0.2865, 0.5172, 0.9467], ["O", 0.612, 0.1432, 0.979], ["O", 0.1813, 0.7685, 0.9041], ["Ti", 0.7937, 0.25, 0.7261], ["Zr", 0.1467, 0.5836, 0.9138], ["O", 0.0767, 0.1071, 0.4967], ["O", 0.3259, 0.8673, 0.9799], ["O", 0.313, 0.5685, 0.7787], ["Zr", 0.8286, 0.6815, 0.8708], ["O", 0.998, 0.389, 0.686], ["O", 0.4175, 0.125, 0.9522], ["O", 0.1411, 0.8254, 0.7826], ["O", 0.7935, 0.2331, 0.5119], ["O", 0.8671, 0.9698, 0.6535], ["O", 0.1694, 0.7052, 0.6977], ["Ti", 0.5855, 0.123, 0.7456], ["O", 0.8108, 0.04, 0.5742], ["O", 0.2137, 0.3322, 0.5168], ["Zr", 0.6207, 0.7464, 0.9377], ["O", 0.759, 0.4751, 0.5783], ["Zr", 0.5079, 0.8324, 0.7195], ["Zr", 0.7476, 0.1672, 0.6256], ["Ti", 0.0288, 0.824, 0.9054], ["Ti", 0.774, 0.2065, 0.8277], ["Ti", 0.3087, 0.6379, 0.5706], ["O", 0.4718, 0.3308, 0.5707], ["O", 0.1187, 0.1777, 0.6475], ["O", 0.8801, 0.0042, 0.5016], ["Ti", 0.3977, 0.415, 0.9319], ["O", 0.4323, 0.1543, 0.7667], ["O", 0.4284, 0.795, 0.8573], ["O", 0.0541, 0.847, 0.517], ["O", 0.6589, 0.3264, 0.6487], ["O", 0.3295, 0.3086, 0.9018], ["O", 0.4154, 0.6847, 0.7262], ["O", 0.641, 0.6017, 0.7329], ["Ti", 0.0799, 0.9666, 0.7793], ["O", 0.277, 0.0434, 0.6853], ["O", 0.7893, 0.5308, 0.6599], ["O", 0.2056, 0.0629, 0.7685], ["O", 0.8233, 0.074, 0.8557], ["O", 0.5249, 0.8495, 0.5832], ["O", 0.5489, 0.1393, 0.8811], ["O", 0.9776, 0.9904, 0.9065], ["Ti", 0.0046, 0.7027, 0.5295], ["Ti", 0.5613, 0.0615, 0.9292], ["O", 0.7851, 0.7878, 0.919], ["Ti", 0.4781, 0.5675, 0.7578], ["O", 0.8476, 0.2215, 0.7787], ["O", 0.1971, 0.3421, 0.8046], ["O", 0.7939, 0.4063, 0.7232], ["Zr", 0.1102, 0.4545, 0.5511], ["O", 0.6773, 0.2522, 0.5784], ["O", 0.447, 0.8879, 0.4846], ["Zr", 0.199, 0.0408, 0.628], ["O", 0.4377, 0.2504, 0.4986], ["O", 0.1057, 0.8894, 0.6327], ["O", 0.7249, 0.0058, 0.9327], ["O", 0.8549, 0.4556, 0.4797], ["O", 0.4814, 0.6374, 0.5726], ["Zr", 0.4897, 0.2151, 0.8294], ["O", 0.906, 0.2305, 0.6001], ["O", 0.5772, 0.0639, 0.5514], ["O", 0.8123, 0.4117, 0.959], ["O", 0.8682, 0.7096, 0.5093], ["O", 0.0838, 0.3819, 0.6063], ["O", 0.9828, 0.3284, 0.5306], ["O", 0.0706, 0.5749, 0.4957], ["O", 0.5448, 0.5865, 0.8115], ["O", 0.9583, 0.2181, 0.9357], ["O", 0.6626, 0.6383, 0.9767], ["O", 0.5701, 0.5358, 0.6411], ["O", 0.1184, 0.629, 0.9784], ["Zr", 0.9479, 0.1591, 0.5401], ["Zr", 0.349, 0.8393, 0.912], ["O", 0.0503, 0.4479, 0.916], ["O", 0.7966, 0.502, 0.873], ["O", 0.7334, 0.0675, 0.7263], ["Ti", 0.9129, 0.5152, 0.694], ["Ti", 0.8341, 0.4018, 0.5305], ["O", 0.0451, 0.0597, 0.8228], ["Zr", 0.5886, 0.2282, 0.5227], ["Zr", 0.6217, 0.4816, 0.8569], ["Ti", 0.51, 0.002, 0.5974], ["O", 0.971, 0.9751, 0.7391], ["O", 0.9454, 0.5323, 0.5586], ["O", 0.449, 0.7144, 0.9481], ["O", 0.8881, 0.6143, 0.7386], ["Zr", 0.6405, 0.4477, 0.6943], ["O", 0.3356, 0.7298, 0.5237], ["O", 0.28, 0.9871, 0.9021], ["Zr", 0.5751, 0.7637, 0.8317], ["Zr", 0.5122, 0.7687, 0.5261], ["O", 0.6345, 0.0846, 0.4785]]}, "definitions": "The barrier for holes is the channel's valence edge less the insulator's, and that for electrons is the insulator's conduction edge less the channel's. By our own rule, the glass's valence edge passes over one filled level for every 20 anions, which in oxides usually puts it 0.2 to 0.7 eV under the highest, and with nitrogen can put it further. Its conduction edge passes over up to as many empty levels that are spread over fewer than ten atoms.", "run_times": ["r²SCAN and HSE06 on the channel's crystal in our DFT code (8 atoms): 322 s on 16 vCPUs (Intel Xeon).", "melt, quench and vibrations of the glass with PET-MAD, 6 runs (102 atoms): 2,194 to 2,391 s each on 4 vCPUs (AMD EPYC).", "r²SCAN relaxation of the glass in our DFT code, 6 runs (102 atoms): 197 to 499 s each on 16 vCPUs (AMD EPYC, Intel Xeon).", "levels of the glass in our DFT code, once with HSE06 and twice with dielectric-dependent PBE0, 6 runs (102 atoms): 235 to 351 s each on 16 vCPUs (AMD EPYC, Intel Xeon).", "melt and quench of the insulator on the channel with PET-MAD, 10 runs (238 atoms): 1,119 to 3,636 s each on 16 vCPUs (AMD EPYC).", "r²SCAN relaxation of the stack in our DFT code, 10 runs (238 atoms): 207 to 427 s each on 16 vCPUs (AMD EPYC, Intel Xeon)."]}